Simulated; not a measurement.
{"step": "AlBr2I* → AlBr2* + I*", "face": "γ-TiAl(110)", "about": "Part of a network of reactions for the thermal atomic layer deposition of TiAl on itself. The slab was cut from the crystal at rev-vdW-DF2's lattice (a = 2.808, c = 4.064 Å), and is 8.4 Å thick, with its lowest 57% of atoms held and Al outermost. Its indices are those of the usual four-atom cell, whose a is √2 times that one. In rev-vdW-DF2 it had the lowest surface energy, by only 1 to 3%, of 8 endings of 5 low-index faces that aren't polar, each in its smallest cell, at chemical potentials midway between those of the film's equilibria with its two neighbouring solids. In rev-vdW-DF2's tests of this slab with Cl, CO and an adatom, a finer k-mesh than the energies' moved an energy of adsorption by up to 0.02 eV (1.3%), a wider cell (where the site was the same) by 0.02 eV (1.4%), and more held layers by 0.09 eV (6.0%), where the percentages are of those energies' mean size. The film is taken to be this form of the crystal, though it may grow in another, or be amorphous. The clean slab has no moment in rev-vdW-DF2, but r²SCAN+rVV10 has a magnetic state that is 5 meV an atom lower, which isn't used.", "method": "Plane-wave PAW DFT in our DFT code. rev-vdW-DF2 made the structures and vibrations, from starts that learned potentials proposed, and r²SCAN+rVV10, optB88-vdW and RPBE are single points on those structures. optB88-vdW is close kin to rev-vdW-DF2, so their agreement shows little, and RPBE has no dispersion, so it binds large fragments too weakly. A star marks what is adsorbed. Each fragment is alone in its cell on a clean face, where a film that grows is crowded and rough. Energies are electronic, with no zero-point energy unless they say so. The slab is Al48Ti36, with its lowest 48 atoms held, in a cell of 1.37 nm² by 25 Å, with a dipole correction. Its k-mesh is 2×2 shifted for structures and 3×3 for energies, which are extrapolated from a Gaussian smearing of 0.2 eV. Each energy had a search for lower electronic states. rev-vdW-DF2's also tested for a magnet, and the other methods have spin only where it found one. Wavenumbers are with the slab held still, so by the reduced mass the stretch of a bond to one of its atoms is too low, by up to about half where that atom is much the lighter. Reactants and products are each at their lowest found, and apart, from runs that aren't among those timed here. Free molecules and solids were relaxed in rev-vdW-DF2 too, in cells and meshes of their own, and each method has one cutoff for them and the slab. Atoms count as bonded within 1.22 times the sum of their covalent radii plus 0.1 Å, and hollows of different stacking aren't told apart.", "search": "The learned potential PET-MAD began 18 scans and 40 guesses with the bonds half made, and refined the lowest, which it also tried at 24 other places. Another learned potential climbed from 32 copies of the lowest tops. DFT tried 3 of the lowest paths, and a lower one may exist. Moves between sites and conformers are taken to be faster than the step. One calculator jumped between all these structures, which is the likely cause of any warning on its trajectory's energy.", "known_errors": ["Against 15 barriers of small molecules on Ru, Rh, Ir and NiAl, derived from measurements (three are those of functionals that match molecular beams, one of them RPBE), the mean absolute error was 0.41 eV (46% of the mean size) in rev-vdW-DF2, 0.50 (55%) in r²SCAN+rVV10, 0.35 (39%) in optB88-vdW and 0.16 (18%) in RPBE. On average rev-vdW-DF2 put the 7 from the gas 0.56 eV (77%) too low, the 5 splittings on the surface 0.29 eV (31%) too low and the 3 recombinations 0.28 eV (22%) too high. In rev-vdW-DF2, 29 differences between them of over 0.2 eV (0.87 on average) were 58% off, and 86% had the right sign. So rev-vdW-DF2 missed our pass mark (0.2 eV and 25%, with differences under 50% off and 85% right in sign). RPBE met it. Trends between faces are barely tested. No measured case had a halogen, a precursor or a large ligand, or was on Mo or a silicide.", "In all 26 whole reactions that were checked against tabulated enthalpies (of metal halides, carbonyls and RuO₄), all four methods put the way from the gaseous precursor to the film too far uphill, by a mean 1.6 to 1.9 eV a molecule (47% to 57% of the mean size). Their spread doesn't show this error, and how it's shared among the steps is unknown.", "A random 162 steps were searched again on PET-MAD alone, about three times as hard and from another seed. In rev-vdW-DF2 its top was over 0.1 eV lower (about 14% of a typical barrier) in 24, and that much higher in 11. Only 10 of the lower ones were converged saddles that lead to the products, and those were at most 0.5 eV lower.", "As a test of the program alone, VASP made r²SCAN+rVV10 single points on the same structures for 1099 steps of smaller fragments without spin. Its barriers differed from our DFT code's by a mean 0.004 eV (0.6% of their mean size), and by at most 0.03."], "outcome": "The top is a saddle that was converged on DFT's forces, with a negative curvature along its mode. DFT relaxations from its two sides gave the structures before and after it. Those could stop at 0.05 eV/Å, so either may be a shelf and no true minimum. The saddle's mode hardly changes the reacting Al–I distance, so it's mainly another motion, such as a turn, a slide or an approach to the slab.", "top_above_the_reactants_eV": {"rev-vdW-DF2": 0.06, "r²SCAN+rVV10": 0.08, "optB88-vdW": 0.06, "RPBE": 0.06, "range": "0.02 eV, of values near zero (0.02 eV without RPBE)"}, "top_above_the_free_molecule_eV": {"rev-vdW-DF2": -2.13, "r²SCAN+rVV10": -2.23, "optB88-vdW": -2.1, "RPBE": -1.22, "range": "1.01 eV, 53% of their mean size (0.13 eV without RPBE)", "signs": "agree"}, "reaction_energy_eV": {"rev-vdW-DF2": -0.02, "r²SCAN+rVV10": -0.01, "optB88-vdW": -0.02, "RPBE": -0.09, "range": "0.08 eV, of values near zero (0.01 eV without RPBE)", "signs": "too near zero to tell"}, "rates": {"about": "By transition-state theory, at kT/h over the highest in free energy of the top and the two sides, with no tunnelling, diffusion or count of equivalent paths. Where two fragments meet, a constant is per site, and is to be multiplied by both coverages. The adsorbate's atoms vibrate harmonically on a rigid slab, with imaginary modes and those under 50 cm⁻¹ raised to that, which understates the entropy of what is loosely bound.", "°C": [200, 300, 400], "forward": {"rev-vdW-DF2_zero_point_change_to_the_top_eV": 0.0, "rev-vdW-DF2_prefactor_over_the_top_at_300_°C_per_s": "1.8e+12", "log10_rate_constant_per_s": {"rev-vdW-DF2": [11.7, 11.8, 11.9], "r²SCAN+rVV10": [11.5, 11.6, 11.7], "optB88-vdW": [11.6, 11.8, 11.8], "RPBE": [11.7, 11.8, 11.8], "range": [0.2, 0.2, 0.2], "range_without_RPBE": [0.2, 0.2, 0.2]}}, "backward": {"rev-vdW-DF2_zero_point_change_to_the_top_eV": 0.0, "rev-vdW-DF2_prefactor_over_the_top_at_300_°C_per_s": "8.8e+11", "log10_rate_constant_per_s": {"rev-vdW-DF2": [11.1, 11.3, 11.4], "r²SCAN+rVV10": [11.1, 11.2, 11.3], "optB88-vdW": [11.1, 11.2, 11.4], "RPBE": [10.3, 10.6, 10.8], "range": [0.8, 0.7, 0.6], "range_without_RPBE": [0.0, 0.1, 0.1]}}, "from_the_gas": {"about": "Of an ideal gas that is trapped at every collision, and then either leaves or takes this step, on 15 sites a nm².", "collisions_per_site_and_s_at_10_Pa": [4600.0, 4100.0, 3800.0], "log10_chance_per_collision": {"rev-vdW-DF2": [0.0, 0.0, 0.0], "r²SCAN+rVV10": [0.0, 0.0, 0.0], "optB88-vdW": [0.0, 0.0, 0.0], "RPBE": [0.0, 0.0, 0.0], "range": [0.0, 0.0, 0.0], "range_without_RPBE": [0.0, 0.0, 0.0]}}}, "in_rev-vdW-DF2": {"apart": {"AlBr2I*": "Al to 4 Al and 1 Ti; Br to 1 Al (×2); I to 1 Al", "AlBr2*": "Al to 4 Al and 1 Ti; Br to 1 Al (×2)", "I*": "I to 2 Al"}, "along_the_path": {"before": {"eV_against_the_top_on_the_structures_mesh": -0.05, "parting_Al1–I4_Å": 2.7, "bonded": "Al to 4 Al and 1 Ti; Br to 1 Al (×2); I to 1 Al"}, "top": {"eV_against_the_top_on_the_structures_mesh": 0.0, "parting_Al1–I4_Å": 2.82, "bonded": "Al to 4 Al and 1 Ti; Br to 1 Al; I to 1 Al"}, "after": {"eV_against_the_top_on_the_structures_mesh": -0.13, "parting_Al1–I4_Å": 3.81, "bonded": "Al to 4 Al and 1 Ti; Br to 1 Al (×2); I to 2 Al"}}, "at_the_top": {"bonds_to_the_slab_Å": {"Al1–Ti(s)": [2.67], "Al1–Al(s)": [2.82, 2.84, 2.94, 2.97], "Br2–Al(s)": [2.59], "I4–Al(s)": [2.83]}, "own_bonds_Å": {"Al1–Br2": 2.52, "Al1–Br3": 2.41, "Al1–I4": 2.82}, "bader_charge_e": -1.22, "bader_charges_e": {"Al1": 1.03, "Br2": -0.81, "Br3": -0.76, "I4": -0.69}, "work_function_eV": {"clean": 4.29, "with_it": 4.77}, "d_band_centre_of_the_bonded_atoms_when_clean_eV": 1.13, "largest_move_of_a_slab_atom_Å": 0.16, "wavenumbers_cm-1": "17i 26 32 61 66 82 93 106 118 195 257 336", "structure_Å": "Al1 0.00 0.00 1.44; Br2 1.41 -1.72 2.62; Br3 -1.98 -0.03 2.81; I4 1.45 2.02 2.77; Ti(s) -0.06 -0.05 -1.23; Al(s) -2.17 -1.45 0.02; Al(s) 2.04 -1.48 0.12; Al(s) -2.19 1.35 0.02; Al(s) 2.05 1.38 0.08"}}, "notes": ["No barrier was sought between the gas and its adsorbed state."], "run_times": ["a search for a fragment's poses with the learned potential PET-MAD (88 atoms): 545 s on 16 vCPUs (AMD EPYC).", "a search for a step's saddles with the learned potential PET-MAD (88 atoms): 990 s on 16 vCPUs (AMD EPYC).", "rev-vdW-DF2 search for a saddle and its ends in our DFT code, with the learned potential PET-MAD choosing the steps (88 atoms): 845 s on 16 vCPUs (AMD EPYC).", "rev-vdW-DF2 relaxation of a slab in our DFT code (84 atoms): 24 s on 16 vCPUs (AMD EPYC).", "rev-vdW-DF2 single point on a slab in our DFT code, with a search for lower electronic states, 3 runs (84 to 88 atoms): 22 to 922 s each on 16 vCPUs (AMD EPYC, Intel Xeon).", "r²SCAN+rVV10 single point on a slab in our DFT code, with a search for lower electronic states, 2 runs (84 to 88 atoms): 85 to 398 s each on 16 vCPUs (AMD EPYC, Intel Xeon).", "optB88-vdW single point on a slab in our DFT code, with a search for lower electronic states, 2 runs (84 to 88 atoms): 35 to 94 s each on 16 vCPUs (AMD EPYC, Intel Xeon).", "RPBE single point on a slab in our DFT code, with a search for lower electronic states, 2 runs (84 to 88 atoms): 26 to 42 s each on 16 vCPUs (AMD EPYC).", "searches for saddles and their ends with a learned potential, and not DFT (88 atoms): 27 s on one shared H100.", "rev-vdW-DF2 force constants of an adsorbate by finite differences in our DFT code (88 atoms): 648 s on 16 vCPUs (Intel Xeon)."]}